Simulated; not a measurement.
{"material": "amorphous SiO₂/largely crystalline HfO₂ with an oxide layer of 75% Tc and 25% Nb", "family": "dipole layers between amorphous silica and largely crystalline hafnia", "design": {"dopant": "Nb", "codopant": "Tc", "share": 75}, "added_cations_1e14_per_cm2": {"Nb": 1.81, "Tc": 5.44}, "method": "Learned potentials made this structure. NEP89 quenched the two films, and PET-MAD relaxed them, and then, with every mass set to 25 u, melted the middle of the stack at 5000 K, held it at 3200 K for 4.5 ps, cooled it to 1400 K in 9 ps and then to 100 K, and relaxed it. r²SCAN at 500 eV (PAW, Γ point, dipole correction) then relaxed it for up to 12 steps, towards 0.12 eV/Å. Atoms tagged 0 stayed where the potentials put them, and those tagged 2 moved as one body. The undoped stacks' and crystalline oxides' values were calculated beforehand in the DFT code, with the same PAW files. A threshold shift is the vacuum step of a blank, which is the same stack with a layer of HfO₂, less this stack's. In trials with Tc alone, no chain of bonds joined the silica to the hafnia in 8 of 11 cells. The shift of such a cell is that of two separate faces with the oxide between them, and not of a bonded gate stack.", "check_against_measurements": "This method missed its check: for six elements, differences between mean shifts were 0.32 V off, where 0.25 was allowed and predicting no change gives 0.44. That supports a large change's direction, and not its size. The other quantities are unchecked. No measured shift was compared for Nb. No measured shift was compared for Tc.", "limits": "There is no silicon channel, gate metal or fixed charge, and the layer was put at the interface by hand. The potentials have no explicit long-range electrostatics. PET-MAD's energies favour large dipoles more than r²SCAN's do, so it probably exaggerates differences between layers. The slab's free faces can set its gap. The melt's height is fixed by an assumed volume for each oxide, which the added thickness mostly repeats.", "note": "This is one small glass. Its step scatters from glass to glass by 0.6 to 1.2 V, depending on the layer, so only the mean of many is a prediction. A state's shares are as the DFT code divides it among the atoms, and another division would give other shares.", "zero_of_the_shifts": "The blank only adds HfO₂ to HfO₂, which should shift nothing, yet its vacuum step lies 0.26 ± 0.05 V from that of the stack with no layer, for an unknown cause. So the zero of these shifts is unsure by about that much, and those from the blank were mostly more negative than the measured ones.", "r2SCAN": {"vacuum_step_hafnia_less_silica_eV": -3.235, "slab_gap_eV": 1.445, "highest_filled_state_shares": {"O": 0.97, "Si": 0.03, "Hf": 0.0, "Tc": 0.0, "Nb": 0.0}, "lowest_empty_state_shares": {"O": 0.47, "Si": 0.0, "Hf": 0.02, "Tc": 0.47, "Nb": 0.05}, "threshold_shift_V": 1.642, "largest_force_left_eV_per_angstrom": 0.091, "dopants": {"Nb": {"effective_coordination_number": 5.71, "oxygen_bond_angstrom": 1.992, "share_of_its_oxygens_on_Si": 0.0, "share_of_its_oxygens_on_Hf": 0.75}, "Tc": {"effective_coordination_number": 3.85, "oxygen_bond_angstrom": 1.717, "share_of_its_oxygens_on_Si": 0.0, "share_of_its_oxygens_on_Hf": 0.33}}, "Si_O_Si_bridges": 48, "oxygens_on_one_Si": 0, "O_O_bonds": 0}, "structure_from_the_learned_potentials": {"cell_angstrom": [10.5, 10.5, 32.0], "elements": "O O O Si O O Si O O Si Si Si O O Si Si O Si O Si O Si Si Si O O Si O Si O O O Si Si O O Si O O Si O O Si O O O O O O O O O O Si O Si Si O O Si O O O O O O O O Si O O O O O O O Hf Hf Hf Hf Hf Hf O Hf O Hf O O O O Hf O Hf O O O Hf O O Hf O O O O O O Hf Hf O O O O Hf Hf O O O O O O O O O O Hf O O O O O Hf Hf Hf Hf O Hf O Hf O O O O O Hf O O O O O O Tc O Tc O O O Nb O O O O O Nb O O Tc O O O Tc O Tc Tc O O O O O", "tags": "1001000010000011101111011111001000101000010000101111001100011000011101012112222121111112122211222211221111112121212121112122212122112222121212211111111111111111111111111111111111", "positions_angstrom": [[1.121, 10.053, 12.828], [1.394, 6.51, 7.573], [8.62, 4.161, 5.316], [0.575, 6.375, 11.07], [8.257, 10.079, 8.855], [5.277, 7.773, 5.788], [3.845, 8.242, 6.355], [9.301, 0.424, 6.754], [4.969, 8.316, 10.341], [4.896, 7.31, 9.066], [1.675, 0.043, 8.941], [8.517, 4.153, 8.444], [9.757, 8.275, 7.487], [2.667, 0.768, 7.904], [8.404, 10.102, 10.447], [7.014, 2.346, 11.224], [5.656, 2.165, 12.105], [6.628, 7.547, 6.641], [4.388, 5.895, 9.739], [2.514, 10.478, 12.04], [4.034, 2.118, 10.036], [7.621, 7.977, 12.257], [4.367, 3.67, 6.358], [4.709, 8.199, 11.963], [9.934, 9.835, 10.932], [10.043, 5.246, 11.62], [8.452, 5.054, 11.359], [0.676, 7.646, 12.068], [2.022, 5.938, 6.19], [6.277, 7.185, 8.208], [7.581, 8.782, 10.859], [3.202, 4.806, 6.224], [3.911, 0.792, 6.894], [8.727, 9.536, 7.405], [6.52, 2.642, 9.687], [3.847, 7.892, 7.959], [10.411, 9.059, 12.294], [3.892, 2.138, 5.936], [4.679, 3.568, 7.948], [0.535, 7.675, 8.294], [0.061, 2.708, 6.484], [7.864, 3.604, 11.839], [7.195, 4.681, 5.986], [7.486, 8.92, 6.574], [1.434, 8.998, 8.537], [0.747, 5.16, 5.474], [1.46, 6.313, 14.947], [3.81, 9.864, 6.113], [0.031, 7.001, 9.674], [7.872, 0.97, 11.153], [6.11, 8.26, 12.827], [3.075, 1.487, 12.396], [7.202, 4.192, 7.524], [10.064, 4.243, 6.135], [7.722, 6.365, 11.99], [3.597, 5.569, 11.152], [5.148, 2.332, 8.876], [7.341, 6.294, 5.925], [0.371, 0.977, 8.74], [4.122, 2.473, 11.622], [2.208, 0.007, 10.452], [2.702, 7.331, 5.601], [9.688, 4.899, 7.587], [8.979, 2.593, 8.56], [5.714, 4.137, 5.508], [2.009, 5.686, 10.878], [3.864, 4.081, 11.749], [8.24, 5.005, 9.76], [9.943, 1.676, 7.609], [4.05, 6.723, 12.205], [5.21, 1.019, 7.89], [3.693, 9.397, 12.365], [9.97, 0.801, 26.684], [1.974, 2.251, 20.473], [6.496, 6.983, 22.837], [1.221, 3.194, 24.668], [2.973, 4.611, 25.15], [1.221, 1.948, 26.256], [8.226, 7.193, 26.259], [3.146, 0.346, 21.28], [6.473, 4.612, 25.149], [1.249, 3.066, 22.572], [8.044, 9.359, 20.93], [8.178, 8.092, 22.568], [1.276, 9.934, 21.095], [6.353, 5.456, 21.229], [4.633, 4.268, 21.154], [8.232, 8.442, 24.677], [8.208, 4.241, 21.066], [1.222, 5.722, 24.869], [9.973, 9.857, 25.162], [1.224, 8.443, 24.676], [1.284, 8.291, 22.498], [10.027, 7.031, 22.389], [9.976, 8.489, 26.639], [2.972, 8.491, 26.632], [8.222, 1.946, 26.254], [2.97, 3.244, 26.625], [6.05, 0.113, 19.435], [3.042, 5.64, 21.321], [9.971, 3.242, 26.63], [4.721, 0.473, 24.866], [6.48, 4.27, 22.966], [1.45, 7.503, 17.559], [6.485, 1.746, 22.898], [7.159, 2.355, 18.289], [4.722, 8.062, 22.617], [1.82, 8.71, 19.135], [4.724, 5.726, 24.861], [3.196, 10.241, 19.303], [6.47, 3.242, 26.62], [2.985, 4.344, 23.026], [2.97, 9.859, 25.158], [8.269, 2.883, 22.553], [2.977, 6.048, 26.678], [1.798, 7.368, 20.675], [8.224, 0.469, 24.87], [2.885, 1.801, 22.763], [2.923, 7.018, 22.874], [2.984, 9.563, 22.974], [2.972, 0.803, 26.681], [6.545, 9.586, 22.998], [1.22, 0.471, 24.871], [4.719, 3.199, 24.666], [6.472, 9.86, 25.158], [1.165, 4.668, 21.274], [6.474, 6.049, 26.677], [0.942, 10.122, 17.571], [8.228, 3.194, 24.668], [8.224, 5.722, 24.866], [9.753, 0.112, 21.095], [4.694, 2.928, 22.62], [4.72, 1.949, 26.25], [4.725, 7.195, 26.256], [9.973, 6.047, 26.682], [9.974, 4.609, 25.154], [0.065, 8.652, 15.307], [1.224, 7.194, 26.26], [4.799, 9.46, 21.178], [6.475, 8.491, 26.63], [9.902, 9.535, 22.914], [4.723, 8.448, 24.674], [6.47, 0.802, 26.678], [9.803, 5.474, 21.078], [2.719, 4.86, 19.219], [5.112, 9.647, 17.127], [10.176, 1.786, 22.269], [7.965, 6.838, 20.816], [4.851, 1.482, 21.159], [8.169, 4.527, 16.738], [9.889, 0.387, 17.724], [9.701, 1.488, 16.495], [1.739, 3.417, 19.101], [8.534, 9.817, 17.749], [9.908, 4.239, 23.03], [4.743, 6.746, 21.047], [6.418, 0.354, 21.452], [8.89, 6.185, 14.676], [3.829, 7.988, 18.825], [8.043, 1.341, 21.084], [8.954, 8.633, 13.007], [6.306, 4.964, 19.18], [8.624, 7.846, 19.156], [0.104, 3.878, 19.049], [5.511, 3.827, 16.608], [5.126, 9.214, 18.725], [2.011, 2.654, 17.648], [10.129, 8.972, 19.569], [6.504, 8.107, 18.937], [1.451, 7.784, 15.76], [9.805, 6.427, 19.302], [7.958, 6.064, 16.069], [5.9, 3.485, 18.206], [4.518, 2.743, 18.861], [6.344, 6.299, 15.668], [10.0, 1.216, 19.27], [2.821, 8.663, 15.336], [8.46, 7.317, 17.31]]}, "structure_after_r2SCAN": {"cell_angstrom": [10.5, 10.5, 32.0], "elements": "O O O Si O O Si O O Si Si Si O O Si Si O Si O Si O Si Si Si O O Si O Si O O O Si Si O O Si O O Si O O Si O O O O O O O O O O Si O Si Si O O Si O O O O O O O O Si O O O O O O O Hf Hf Hf Hf Hf Hf O Hf O Hf O O O O Hf O Hf O O O Hf O O Hf O O O O O O Hf Hf O O O O Hf Hf O O O O O O O O O O Hf O O O O O Hf Hf Hf Hf O Hf O Hf O O O O O Hf O O O O O O Tc O Tc O O O Nb O O O O O Nb O O Tc O O O Tc O Tc Tc O O O O O", "tags": "1001000010000011101111011111001000101000010000101111001100011000011101012112222121111112122211222211221111112121212121112122212122112222121212211111111111111111111111111111111111", "positions_angstrom": [[1.131, 10.018, 12.834], [1.394, 6.51, 7.573], [8.62, 4.161, 5.316], [0.588, 6.345, 11.04], [8.257, 10.079, 8.855], [5.277, 7.773, 5.788], [3.845, 8.242, 6.355], [9.301, 0.424, 6.754], [4.974, 8.323, 10.338], [4.896, 7.31, 9.066], [1.675, 0.043, 8.941], [8.517, 4.153, 8.444], [9.757, 8.275, 7.487], [2.667, 0.768, 7.904], [8.401, 10.043, 10.444], [7.015, 2.296, 11.217], [5.658, 2.158, 12.11], [6.628, 7.547, 6.641], [4.413, 5.89, 9.737], [2.518, 10.46, 12.038], [4.038, 2.106, 10.038], [7.647, 7.915, 12.252], [4.367, 3.67, 6.358], [4.72, 8.186, 11.954], [9.931, 9.808, 10.948], [10.073, 5.197, 11.585], [8.477, 5.0, 11.358], [0.693, 7.605, 12.054], [2.022, 5.938, 6.19], [6.277, 7.185, 8.208], [7.647, 8.668, 10.827], [3.202, 4.806, 6.224], [3.911, 0.792, 6.894], [8.727, 9.536, 7.405], [6.524, 2.622, 9.69], [3.847, 7.892, 7.959], [10.429, 9.016, 12.288], [3.892, 2.138, 5.936], [4.679, 3.568, 7.948], [0.535, 7.675, 8.294], [0.061, 2.708, 6.484], [7.91, 3.534, 11.823], [7.195, 4.681, 5.986], [7.486, 8.92, 6.574], [1.434, 8.998, 8.537], [0.747, 5.16, 5.474], [2.085, 5.573, 15.029], [3.81, 9.864, 6.113], [0.027, 6.989, 9.667], [7.817, 0.883, 11.167], [6.135, 8.239, 12.8], [3.082, 1.467, 12.399], [7.202, 4.192, 7.524], [10.064, 4.243, 6.135], [7.758, 6.29, 12.061], [3.612, 5.556, 11.134], [5.148, 2.332, 8.876], [7.341, 6.294, 5.925], [0.371, 0.977, 8.74], [4.124, 2.461, 11.619], [2.204, -0.009, 10.456], [2.702, 7.331, 5.601], [9.688, 4.899, 7.587], [8.979, 2.593, 8.56], [5.714, 4.137, 5.508], [2.03, 5.676, 10.845], [3.871, 4.07, 11.741], [8.227, 4.997, 9.767], [9.943, 1.676, 7.609], [4.061, 6.709, 12.196], [5.21, 1.019, 7.89], [3.698, 9.377, 12.373], [10.379, 0.244, 26.67], [2.362, 1.84, 20.46], [6.924, 6.474, 22.803], [1.63, 2.637, 24.655], [3.382, 4.055, 25.136], [1.629, 1.392, 26.242], [8.635, 6.637, 26.246], [3.563, -0.169, 21.283], [6.882, 4.056, 25.135], [1.646, 2.587, 22.556], [8.456, 8.881, 20.919], [8.615, 7.571, 22.526], [1.683, 9.462, 21.13], [6.77, 4.966, 21.191], [5.04, 3.782, 21.135], [8.641, 7.886, 24.663], [8.614, 3.754, 21.053], [1.631, 5.165, 24.855], [10.382, 9.301, 25.148], [1.633, 7.886, 24.662], [1.689, 7.779, 22.46], [10.459, 6.526, 22.301], [10.385, 7.933, 26.625], [3.381, 7.935, 26.618], [8.631, 1.39, 26.24], [3.379, 2.687, 26.611], [6.463, -0.326, 19.438], [3.458, 5.159, 21.302], [10.38, 2.686, 26.616], [5.13, -0.084, 24.852], [6.887, 3.749, 22.947], [1.962, 7.056, 17.482], [6.892, 1.228, 22.892], [7.614, 1.986, 18.107], [5.141, 7.554, 22.595], [2.247, 8.231, 19.053], [5.133, 5.169, 24.847], [3.6, 9.769, 19.305], [6.878, 2.686, 26.606], [3.402, 3.829, 23.014], [3.379, 9.303, 25.145], [8.686, 2.391, 22.531], [3.386, 5.492, 26.664], [2.242, 6.918, 20.631], [8.633, -0.087, 24.856], [3.274, 1.298, 22.735], [3.324, 6.503, 22.856], [3.42, 9.034, 22.964], [3.38, 0.246, 26.667], [6.954, 9.068, 22.987], [1.628, -0.086, 24.858], [5.128, 2.643, 24.652], [6.88, 9.304, 25.144], [1.578, 4.219, 21.286], [6.882, 5.493, 26.663], [1.332, 9.651, 17.522], [8.636, 2.637, 24.654], [8.633, 5.166, 24.852], [10.176, -0.372, 21.084], [5.094, 2.432, 22.594], [5.129, 1.392, 26.236], [5.134, 6.639, 26.242], [10.381, 5.491, 26.668], [10.382, 4.052, 25.14], [0.797, 8.015, 15.063], [1.632, 6.638, 26.247], [5.228, 8.968, 21.166], [6.884, 7.935, 26.616], [10.297, 9.016, 22.906], [5.132, 7.891, 24.66], [6.878, 0.246, 26.665], [10.202, 4.981, 20.924], [3.076, 4.4, 19.198], [5.523, 9.261, 17.117], [10.593, 1.288, 22.262], [8.39, 6.355, 20.758], [5.25, 0.987, 21.158], [8.616, 4.263, 16.768], [10.335, 0.007, 17.733], [10.173, 1.134, 16.53], [2.037, 3.005, 19.124], [8.939, 9.501, 17.78], [10.314, 3.715, 23.027], [5.154, 6.264, 21.025], [6.834, -0.139, 21.451], [9.558, 5.759, 14.672], [4.278, 7.542, 18.771], [8.459, 0.857, 21.075], [8.978, 8.573, 13.027], [6.741, 4.528, 19.167], [9.043, 7.443, 19.097], [0.391, 3.496, 19.166], [5.95, 3.576, 16.533], [5.556, 8.779, 18.696], [2.266, 2.24, 17.671], [10.556, 8.53, 19.555], [6.947, 7.68, 18.875], [2.109, 7.13, 15.652], [10.216, 6.002, 19.208], [8.513, 5.75, 15.979], [6.346, 3.105, 18.095], [4.978, 2.335, 18.735], [6.947, 6.022, 15.45], [10.511, 0.784, 19.312], [3.545, 7.894, 15.23], [8.96, 7.041, 17.227]]}, "run_times": ["melt and quench of 2 cells with the learned potential PET-MAD, 64 runs (178 atoms): 2,289 to 5,426 s each on 4 vCPUs (AMD EPYC, Intel Xeon).", "r²SCAN relaxation, 127 runs (178 atoms): 216 to 880 s each on 16 vCPUs (AMD EPYC, Intel Xeon).", "HSE06 single point, 4 runs (178 atoms): 954 to 1,669 s each on 16 vCPUs (AMD EPYC, Intel Xeon)."]}